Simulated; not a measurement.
{"fragment": "Ir(MeCp)(cod)", "formula": "IrC14H19", "covered_by": "CO*, 9 in the cell, or 5.6 a nm²", "abbreviations": {"MeCp": "methylcyclopentadienyl, C6H7", "cod": "1,5-cyclooctadiene, C8H12"}, "face": "Ir(111)", "about": "Part of a network of reactions for the thermal atomic layer deposition of Ir on itself. The slab was cut from the crystal at rev-vdW-DF2's lattice (a = 3.859 Å), and is 11.1 Å thick, with its lowest 67% of atoms held. In rev-vdW-DF2's tests of this slab with Cl, CO and an adatom, a finer k-mesh than the energies' moved an energy of adsorption by up to 0.02 eV (1.0%), a wider cell (where the site was the same) by 0.05 eV (2.3%), and more held layers by 0.06 eV (2.9%), where the percentages are of those energies' mean size.", "method": "Plane-wave PAW DFT in our DFT code. rev-vdW-DF2 made the structures and vibrations, from starts that learned potentials proposed, and r²SCAN+rVV10, optB88-vdW and RPBE are single points on those structures. optB88-vdW is close kin to rev-vdW-DF2, so their agreement shows little. RPBE has no dispersion, so it binds large fragments too weakly, to the slab and to each other. A star marks what is adsorbed. Energies are electronic, with no zero-point energy unless they say so. PET-MAD ran with D3 dispersion. The slab is Ir150, with its lowest 100 atoms held, in a cell of 1.61 nm² by 32.5 Å, with a dipole correction. Its k-mesh is 2×2 shifted for structures and 3×3 shifted for energies, which are extrapolated from a Gaussian smearing of 0.2 eV. Each energy had a search for lower electronic states. rev-vdW-DF2's also tested for a magnet, and the other methods have spin only where it found one. In a bond or a structure the slab's atoms are marked (s) and the layer's (l), and z is from the slab's highest atom under the layer alone. Atoms count as bonded within 1.22 times the sum of their covalent radii plus 0.1 Å, and hollows of different stacking aren't told apart. Wavenumbers are with the slab held still, so by the reduced mass the stretch of a bond to one of its atoms is too low, by up to about half where that atom is much the lighter. The layer is held still too, so the stretch of a heavy atom's bond to one of its light atoms can be several times too low. The layer's copies are spectators, and whatever the equation names is added to them. Every structure has that same count, which stay whole on the slab but are arranged anew, and its energy is taken against the layer alone, as its own search arranged it, which needn't be the lowest way. What is added can squeeze the spectators into the rest of a small cell, which can cost more than on a wide face at this coverage. Only a metal atom that is added, bare or in a complex, may bond to spectators, and not if one of its ligands is their like. Any other bond to one counts as another species, and so as another step. Whether such a layer would form, or last at a process's temperature, isn't tested here.", "the_layer_alone_in_rev-vdW-DF2": {"copies_by_their_bonds": {"C to 1 Ir": 9}}, "known_errors": ["Against 9 binding energies of H, O and small molecules on Ru, Rh and Ir, derived from measurements, the mean absolute error was 0.33 eV (29% of the mean size) in rev-vdW-DF2, 0.49 (43%) in r²SCAN+rVV10, 0.33 (29%) in optB88-vdW and 0.29 (25%) in RPBE. In rev-vdW-DF2, all of them were too strong. RPBE's error is mostly that of NH₃ and two alkanes, which it binds too weakly or not at all. In rev-vdW-DF2, 7 differences between them of over 0.2 eV (0.61 on average) were 25% off, and 100% had the right sign. So rev-vdW-DF2 missed our pass mark (0.2 eV and 25%, with differences under 50% off and 85% right in sign). Trends between faces are barely tested. No measured case had a halogen, a precursor or a large ligand, or was on Mo or a compound.", "In all 26 whole reactions that were checked against tabulated enthalpies (of metal halides, carbonyls and RuO₄), all four methods put the way from the gaseous precursor to the film too far uphill, by a mean 1.6 to 1.9 eV a molecule (47% to 57% of the mean size). Their spread doesn't show this error, and how it's shared among the steps is unknown.", "That check is of clean faces. Among spectators only two values were checked, water's binding among O on Ru and CO's barrier to burning among O on Rh (with 0.44 of a layer, against the measured 0.5), and the mean absolute error was 0.18 eV (20% of the mean size) in rev-vdW-DF2, 0.33 (37%) in r²SCAN+rVV10, 0.18 (21%) in optB88-vdW and 0.27 (30%) in RPBE. These are too few for a pass.", "A lower arrangement may exist. A fragment that is no step's reactant has seldom had such a start.", "Of 161 random states and tops on covered faces, a search twice as long from another seed found one lower by over 0.1 eV for 29 (18%), by 1.12 eV at most, and only a higher one for 25. It found one for 1 of the 2 that had none.", "In 14 random cases with no spin in the narrower cells, VASP's r²SCAN+rVV10 gave the saddles' heights over their two ends within 0.008 eV of this program's on average (1.0% of their mean size), and 0.04 eV at worst."], "search": "The learned potential PET-MAD relaxed 56 starts, and then 48 changes to the lowest. The starts brought the free molecule down onto the layer or into a hole in it, or took its poses from the clean face, so a lower form may lie behind a barrier. Another learned potential relaxed the lowest again. DFT relaxed 5 of the proposed structures.", "reaction": "Ir(MeCp)(cod)(g) → Ir(MeCp)(cod)*", "its_energy_eV": {"covered": {"rev-vdW-DF2": -1.11, "r²SCAN+rVV10": -1.44, "optB88-vdW": -1.35, "RPBE": 0.91, "range": "2.35 eV, 195% of their mean size (0.33 eV without RPBE)", "signs": "differ, but only by RPBE's"}, "clean": {"rev-vdW-DF2": -1.29, "r²SCAN+rVV10": -1.65, "optB88-vdW": -1.37, "RPBE": 0.44}}, "rise_from_the_clean_face_eV": {"rev-vdW-DF2": 0.18, "r²SCAN+rVV10": 0.21, "optB88-vdW": 0.02, "RPBE": 0.47, "range": "0.45 eV, 205% of their mean size (0.19 eV without RPBE)", "signs": "too near zero to tell"}, "in_rev-vdW-DF2": {"bonded": "C to 1 Ir", "bonded_on_the_clean_face": "C to 1 Ir", "bonds_to_the_slab_Å": {"C7–Ir(s)": [2.31]}, "own_bonds_Å": {"Ir1–C6": 2.27, "C2–C6": 1.49, "Ir1–C7": 2.43, "C6–C7": 1.48, "Ir1–C9": 2.21, "C7–C9": 1.48, "Ir1–C11": 2.26, "C9–C11": 1.42, "Ir1–C13": 2.25, "C6–C13": 1.42, "C11–C13": 1.43, "Ir1–C15": 2.13, "Ir1–C17": 2.14, "C15–C17": 1.43, "C17–C19": 1.52, "C19–C22": 1.54, "Ir1–C25": 2.16, "C22–C25": 1.51, "Ir1–C27": 2.15, "C25–C27": 1.42, "C27–C29": 1.52, "C15–C32": 1.52, "C29–C32": 1.54}, "bader_charge_e": 0.5, "bader_charges_e": {"Ir1": 0.53, "C2": 0.03, "C6": -0.08, "C7": -0.14, "C9": -0.12, "C11": -0.07, "C13": -0.07, "C15": -0.09, "C17": -0.08, "C19": 0.05, "C22": 0.06, "C25": -0.07, "C27": -0.09, "C29": 0.05, "C32": 0.06}, "work_function_eV": {"the_layer_alone": 6.1, "with_it": 4.62}, "wavenumbers_cm-1": "27 40 55 58 72 74 105 129 158 169 190 192 233 251 255 307 311 323 347 356 392 406 471 480 511 557 572 597 615 680 691 744 774 799 802 813 822 824 860 863 884 884 895 911 947 962 969 972 988 991 996 1009 1034 1047 1060 1076 1145 1158 1159 1168 1197 1208 1216 1221 1267 1281 1286 1314 1317 1333 1345 1347 1353 1372 1399 1407 1419 1422 1435 1442 1444 1456 1467 2815 2863 2909 2910 2953 2960 2965 2986 2992 2995 3002 3012 3026 3029 3044 3045 3087 3141 3155", "to_the_nearest_spectators_Å": ["H4–O(l) 2.48", "H12–O(l) 2.55", "H34–O(l) 2.56"], "structure_Å": "Ir1 0.00 0.00 4.55; C2 0.73 2.89 3.17; H3 0.49 3.59 3.98; H4 1.77 2.55 3.28; H5 0.68 3.46 2.21; C6 -0.21 1.74 3.12; C7 -0.11 0.58 2.20; H8 0.92 0.17 2.09; C9 -1.15 -0.34 2.70; H10 -1.33 -1.35 2.31; C11 -2.01 0.35 3.59; H12 -2.95 -0.02 4.00; C13 -1.41 1.62 3.87; H14 -1.81 2.37 4.55; C15 1.54 0.73 5.83; H16 1.88 1.72 5.49; C17 0.31 0.69 6.55; H18 -0.22 1.64 6.67; C19 0.00 -0.35 7.62; H20 0.94 -0.67 8.09; H21 -0.60 0.12 8.42; C22 -0.76 -1.56 7.04; H23 -1.85 -1.36 7.09; H24 -0.59 -2.46 7.66; C25 -0.41 -1.84 5.60; H26 -1.16 -2.41 5.05; C27 0.93 -1.86 5.10; H28 1.07 -2.42 4.17; C29 2.17 -1.72 5.97; H30 2.96 -2.36 5.55; H31 1.96 -2.12 6.98; C32 2.66 -0.27 6.04; H33 3.18 -0.07 7.00; H34 3.41 -0.10 5.25; Ir(s) -0.29 0.88 -0.08; O(l) 4.19 2.98 2.96; O(l) -4.30 -1.91 2.96; O(l) 3.59 -1.25 2.97"}, "run_times": ["a search for a fragment's layers with the learned potential PET-MAD (212 atoms): 5,103 s on 16 vCPUs (AMD EPYC).", "anneals by molecular dynamics, and relaxations with a learned potential, and not DFT (168 atoms): 141 s on one shared H100.", "relaxations with a learned potential, and not DFT, 2 runs (168 to 202 atoms): 1 s each on one shared H100.", "rev-vdW-DF2 relaxation of a slab in our DFT code, 9 runs (168 to 202 atoms): 200 to 2,955 s each on 16 vCPUs (AMD EPYC, Intel Xeon).", "a run of our DFT code that needed more memory, 2 runs (168 atoms): 357 to 475 s each on 16 vCPUs (Intel Xeon).", "rev-vdW-DF2 single point on a slab in our DFT code, with a search for lower electronic states, 4 runs (168 to 202 atoms): 722 to 960 s each on 32 vCPUs (AMD EPYC, Intel Xeon).", "a search for a fragment's poses with the learned potential PET-MAD (184 atoms): 1,918 s on 16 vCPUs (AMD EPYC).", "a search for a fragment's poses among spectators with the learned potential PET-MAD (202 atoms): 1,221 s on 16 vCPUs (Intel Xeon).", "r²SCAN+rVV10 single point on a slab in our DFT code, with a search for lower electronic states (168 atoms): 895 s on 16 vCPUs (AMD EPYC).", "optB88-vdW single point on a slab in our DFT code, with a search for lower electronic states (168 atoms): 353 s on 16 vCPUs (Intel Xeon).", "RPBE single point on a slab in our DFT code, with a search for lower electronic states (168 atoms): 244 s on 16 vCPUs (AMD EPYC).", "rev-vdW-DF2 single point on a slab in our DFT code, with a search for lower electronic states (168 atoms): 229 s on 16 vCPUs (Intel Xeon).", "rev-vdW-DF2 force constants of an adsorbate by finite differences in our DFT code, 6 runs (202 atoms): 3,054 to 7,528 s each on 16 vCPUs (Intel Xeon).", "r²SCAN+rVV10 single point on a slab in our DFT code, with a search for lower electronic states (202 atoms): 695 s on 32 vCPUs (AMD EPYC).", "optB88-vdW single point on a slab in our DFT code, with a search for lower electronic states (202 atoms): 183 s on 32 vCPUs (AMD EPYC).", "RPBE single point on a slab in our DFT code, with a search for lower electronic states (202 atoms): 133 s on 32 vCPUs (AMD EPYC)."]}